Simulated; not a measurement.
{"material": "amorphous SiO₂/largely crystalline HfO₂ with an oxide layer of 75% Zr and 25% Sn", "family": "dipole layers between amorphous silica and largely crystalline hafnia", "design": {"dopant": "Zr", "codopant": "Sn", "share": 25}, "added_cations_1e14_per_cm2": {"Sn": 1.81, "Zr": 5.44}, "method": "Learned potentials made this structure. NEP89 quenched the two films, and PET-MAD relaxed them, and then, with every mass set to 25 u, melted the middle of the stack at 5000 K, held it at 3200 K for 4.5 ps, cooled it to 1400 K in 9 ps and then to 100 K, and relaxed it. r²SCAN at 500 eV (PAW, Γ point, dipole correction) then relaxed it for up to 12 steps, towards 0.12 eV/Å. Atoms tagged 0 stayed where the potentials put them, and those tagged 2 moved as one body. The undoped stacks' and crystalline oxides' values were calculated beforehand in the DFT code, with the same PAW files. A threshold shift is the vacuum step of a blank, which is the same stack with a layer of HfO₂, less this stack's.", "check_against_measurements": "This method missed its check: for six elements, differences between mean shifts were 0.32 V off, where 0.25 was allowed and predicting no change gives 0.44. That supports a large change's direction, and not its size. The other quantities are unchecked. No measured shift was compared for Sn. No measured shift was compared for Zr.", "limits": "There is no silicon channel, gate metal or fixed charge, and the layer was put at the interface by hand. The potentials have no explicit long-range electrostatics. PET-MAD's energies favour large dipoles more than r²SCAN's do, so it probably exaggerates differences between layers. The slab's free faces can set its gap. The melt's height is fixed by an assumed volume for each oxide, which the added thickness mostly repeats.", "note": "This is one small glass. Its step scatters from glass to glass by 0.6 to 1.2 V, depending on the layer, so only the mean of many is a prediction. A state's shares are as the DFT code divides it among the atoms, and another division would give other shares.", "zero_of_the_shifts": "The blank only adds HfO₂ to HfO₂, which should shift nothing, yet its vacuum step lies 0.26 ± 0.05 V from that of the stack with no layer, for an unknown cause. So the zero of these shifts is unsure by about that much, and those from the blank were mostly more negative than the measured ones. This layer's mean shift is negative from the blank and positive from the stack with no layer, so the calculation doesn't show which way it moves a threshold.", "threshold_shift_of_all_cells_V": {"mean": -0.15, "standard_error": 0.069, "cells": 124, "mean_from_the_stack_with_no_layer": 0.107}, "r2SCAN": {"vacuum_step_hafnia_less_silica_eV": -1.558, "slab_gap_eV": 3.612, "highest_filled_state_shares": {"Si": 0.0, "O": 0.95, "Hf": 0.03, "Zr": 0.01, "Sn": 0.0}, "lowest_empty_state_shares": {"Si": 0.0, "O": 0.51, "Hf": 0.1, "Zr": 0.09, "Sn": 0.3}, "threshold_shift_V": -0.221, "largest_force_left_eV_per_angstrom": 0.088, "dopants": {"Sn": {"effective_coordination_number": 5.34, "oxygen_bond_angstrom": 2.056, "share_of_its_oxygens_on_Si": 0.09, "share_of_its_oxygens_on_Hf": 0.64}, "Zr": {"effective_coordination_number": 5.67, "oxygen_bond_angstrom": 2.101, "share_of_its_oxygens_on_Si": 0.3, "share_of_its_oxygens_on_Hf": 0.56}}, "Si_O_Si_bridges": 42, "oxygens_on_one_Si": 12, "O_O_bonds": 0}, "structure_from_the_learned_potentials": {"cell_angstrom": [10.5, 10.5, 29.0], "elements": "Si O O Si O O O O O O O O O O Si O O O O Si O Si O Si O O O Si O O Si O Si Si O O O O O Si O O Si Si Si Si Si O O O O O O Si Si O O O Si Si Si Si O O O O O O Si Si O O O O O Hf O O Hf Hf O O O Hf Hf O Hf O Hf O O Hf O O O O O O O O O O Hf Hf O Hf O Hf Hf Hf O O Hf O O O O O O O O Hf O O O O O O Hf O O Hf O Hf Hf O Hf O Hf Hf Hf O O O O O Zr O O O O O O O Zr Sn O Zr O O Zr O Sn Zr O Zr O O", "tags": "011000001100101101111111010100100110011011101011111001101100001100000110122221121212221222111222221221211121111121112211121121211222111122212122111111111111111111111111", "positions_angstrom": [[5.218, 5.362, 7.896], [0.867, 6.092, 11.82], [8.038, 3.793, 9.047], [4.324, 3.213, 6.007], [1.137, 1.319, 5.823], [6.629, 0.207, 6.025], [0.399, 10.289, 7.977], [4.559, 6.758, 7.337], [1.711, 5.373, 9.312], [0.159, 7.137, 19.366], [2.836, 3.386, 5.365], [2.194, 7.564, 6.553], [0.866, 7.974, 9.769], [7.838, 1.337, 8.142], [1.573, 3.717, 9.122], [9.675, 5.91, 9.895], [4.456, 1.588, 6.136], [9.128, 9.234, 9.762], [5.579, 7.026, 11.565], [10.043, 1.168, 11.597], [5.045, 5.496, 9.518], [4.169, 10.036, 9.268], [3.207, 0.718, 9.7], [6.653, 3.478, 11.769], [0.028, 6.51, 5.404], [9.469, 10.262, 12.179], [10.154, 7.907, 7.558], [0.715, 6.396, 10.208], [5.563, 3.87, 5.131], [4.366, 4.037, 7.429], [2.441, 1.476, 10.887], [4.326, 9.26, 6.184], [7.028, 4.199, 5.832], [9.388, 4.64, 8.934], [9.185, 7.65, 12.024], [3.38, 8.829, 8.549], [7.637, 2.713, 6.041], [4.794, 9.401, 10.601], [0.105, 9.736, 16.275], [1.472, 2.885, 6.101], [3.3, 5.786, 11.827], [7.175, 9.165, 11.496], [5.681, 8.644, 11.688], [0.607, 7.782, 6.234], [2.053, 5.709, 12.906], [0.201, 0.11, 6.355], [8.781, 9.05, 11.361], [5.257, 4.287, 11.81], [0.962, 0.832, 10.89], [10.322, 2.236, 12.749], [2.417, 10.043, 14.957], [1.792, 2.91, 7.693], [9.182, 0.542, 6.044], [4.76, 5.656, 11.136], [7.872, 2.233, 9.506], [9.522, 5.233, 7.454], [6.595, 2.414, 10.51], [2.376, 3.026, 10.35], [10.381, 8.952, 8.79], [7.81, 1.194, 6.541], [5.103, 0.162, 6.577], [3.623, 8.076, 7.123], [10.484, 3.511, 9.301], [9.013, 1.642, 10.455], [5.194, 0.178, 8.185], [0.514, 9.245, 5.52], [6.644, 5.122, 7.128], [0.252, 3.848, 5.628], [9.777, 5.136, 5.867], [1.526, 0.091, 16.182], [3.166, 1.225, 12.317], [8.309, 4.967, 5.145], [4.664, 8.767, 15.824], [5.436, 8.54, 22.045], [5.437, 5.821, 21.86], [1.939, 7.076, 23.442], [1.938, 5.822, 21.86], [7.761, 4.68, 11.724], [8.825, 5.822, 19.723], [5.434, 1.82, 23.433], [7.224, 9.847, 20.179], [3.684, 0.527, 23.798], [3.662, 10.343, 20.192], [7.185, 9.658, 22.33], [0.186, 4.413, 22.348], [1.933, 3.295, 22.051], [3.905, 8.499, 17.633], [7.182, 2.967, 23.868], [8.932, 1.82, 23.436], [8.935, 3.298, 22.055], [2.26, 10.224, 17.663], [3.602, 3.771, 18.205], [7.394, 1.834, 19.735], [7.185, 8.222, 23.864], [1.929, 0.572, 21.847], [8.94, 5.826, 21.866], [8.932, 0.573, 21.847], [1.938, 8.542, 22.044], [3.565, 7.312, 19.533], [0.183, 2.967, 23.869], [5.434, 0.569, 21.846], [2.191, 2.322, 18.619], [3.685, 4.41, 22.34], [1.848, 0.598, 19.692], [0.109, 4.669, 20.227], [5.4, 6.069, 19.688], [3.687, 8.224, 23.863], [1.916, 6.193, 19.788], [6.921, 3.236, 18.31], [3.874, 0.22, 13.868], [7.196, 7.134, 19.993], [1.772, 4.896, 18.299], [5.436, 7.074, 23.443], [3.651, 4.741, 20.139], [5.456, 4.695, 18.234], [0.193, 1.924, 20.141], [7.182, 0.526, 23.803], [3.689, 5.779, 23.815], [5.533, 7.289, 17.987], [9.013, 9.519, 18.338], [7.09, 1.504, 17.093], [3.686, 9.658, 22.326], [7.137, 4.611, 20.172], [9.66, 1.539, 17.936], [7.186, 5.779, 23.82], [7.165, 7.116, 14.115], [8.936, 8.545, 22.052], [0.314, 9.879, 20.183], [9.099, 0.609, 19.721], [5.436, 3.294, 22.049], [0.194, 5.78, 23.823], [1.932, 1.82, 23.435], [0.219, 4.095, 16.4], [5.58, 0.656, 19.732], [7.138, 8.509, 18.481], [4.987, 2.28, 18.718], [0.187, 9.66, 22.328], [0.181, 0.525, 23.804], [8.938, 7.077, 23.449], [10.427, 8.002, 17.516], [7.185, 4.412, 22.345], [7.644, 8.891, 16.498], [3.683, 2.968, 23.864], [0.19, 8.223, 23.862], [8.959, 1.955, 15.195], [7.286, 0.123, 14.743], [8.678, 0.321, 16.448], [7.245, 3.98, 16.27], [8.576, 6.782, 17.834], [1.195, 1.619, 15.753], [2.045, 7.45, 17.219], [3.333, 4.464, 16.362], [1.569, 4.396, 13.822], [10.345, 6.643, 16.075], [1.83, 5.656, 15.888], [6.435, 8.787, 14.912], [6.838, 2.704, 13.155], [0.145, 2.927, 14.581], [5.443, 9.773, 18.307], [4.858, 1.479, 14.899], [0.293, 3.263, 18.597], [9.196, 4.849, 14.329], [8.902, 5.174, 16.344], [6.779, 2.173, 15.038], [8.871, 4.255, 18.316], [8.395, 6.082, 12.956], [2.308, 6.682, 14.184], [5.177, 9.211, 13.167]]}, "structure_after_r2SCAN": {"cell_angstrom": [10.5, 10.5, 29.0], "elements": "Si O O Si O O O O O O O O O O Si O O O O Si O Si O Si O O O Si O O Si O Si Si O O O O O Si O O Si Si Si Si Si O O O O O O Si Si O O O Si Si Si Si O O O O O O Si Si O O O O O Hf O O Hf Hf O O O Hf Hf O Hf O Hf O O Hf O O O O O O O O O O Hf Hf O Hf O Hf Hf Hf O O Hf O O O O O O O O Hf O O O O O O Hf O O Hf O Hf Hf O Hf O Hf Hf Hf O O O O O Zr O O O O O O O Zr Sn O Zr O O Zr O Sn Zr O Zr O O", "tags": "011000001100101101111111010100100110011011101011111001101100001100000110122221121212221222111222221221211121111121112211121121211222111122212122111111111111111111111111", "positions_angstrom": [[5.218, 5.362, 7.896], [0.845, 6.095, 11.772], [8.008, 3.819, 8.988], [4.324, 3.213, 6.007], [1.137, 1.319, 5.823], [6.629, 0.207, 6.025], [0.399, 10.289, 7.977], [4.559, 6.758, 7.337], [1.67, 5.397, 9.25], [0.283, 7.205, 19.095], [2.836, 3.386, 5.365], [2.194, 7.564, 6.553], [0.862, 7.991, 9.762], [7.838, 1.337, 8.142], [1.547, 3.739, 9.096], [9.644, 5.925, 9.894], [4.456, 1.588, 6.136], [9.128, 9.297, 9.72], [5.6, 7.077, 11.453], [10.04, 1.244, 11.468], [5.102, 5.472, 9.501], [4.139, 10.067, 9.235], [3.17, 0.759, 9.592], [6.628, 3.55, 11.656], [0.028, 6.51, 5.404], [9.489, 10.366, 12.136], [10.154, 7.907, 7.558], [0.697, 6.412, 10.16], [5.563, 3.87, 5.131], [4.366, 4.037, 7.429], [2.394, 1.496, 10.781], [4.326, 9.26, 6.184], [7.028, 4.199, 5.832], [9.366, 4.646, 8.926], [9.304, 7.76, 11.954], [3.38, 8.829, 8.549], [7.637, 2.713, 6.041], [4.786, 9.489, 10.58], [0.251, 9.764, 16.003], [1.472, 2.885, 6.101], [3.287, 5.872, 11.649], [7.217, 9.194, 11.403], [5.725, 8.68, 11.573], [0.607, 7.782, 6.234], [2.108, 5.772, 12.781], [0.201, 0.11, 6.355], [8.825, 9.139, 11.321], [5.248, 4.37, 11.847], [0.912, 0.851, 10.698], [10.45, 2.372, 12.512], [2.55, 9.975, 14.732], [1.792, 2.91, 7.693], [9.182, 0.542, 6.044], [4.782, 5.702, 11.084], [7.792, 2.277, 9.457], [9.522, 5.233, 7.454], [6.469, 2.505, 10.387], [2.363, 3.068, 10.323], [10.381, 8.952, 8.79], [7.81, 1.194, 6.541], [5.103, 0.162, 6.577], [3.623, 8.076, 7.123], [10.463, 3.521, 9.306], [8.893, 1.704, 10.456], [5.194, 0.178, 8.185], [0.514, 9.245, 5.52], [6.644, 5.122, 7.128], [0.252, 3.848, 5.628], [9.777, 5.136, 5.867], [1.67, 0.105, 15.92], [3.119, 1.212, 12.199], [8.309, 4.967, 5.145], [4.809, 8.772, 15.604], [5.611, 8.643, 21.721], [5.613, 5.924, 21.537], [2.115, 7.178, 23.119], [2.114, 5.925, 21.537], [7.735, 4.743, 11.55], [9.006, 5.901, 19.427], [5.609, 1.923, 23.11], [7.394, 9.931, 19.863], [3.86, 0.63, 23.475], [3.834, 10.408, 19.868], [7.36, 9.761, 22.007], [0.362, 4.516, 22.024], [2.109, 3.398, 21.728], [4.05, 8.561, 17.408], [7.358, 3.07, 23.544], [9.108, 1.923, 23.113], [9.111, 3.401, 21.732], [2.41, 10.276, 17.393], [3.781, 3.816, 17.908], [7.563, 1.915, 19.461], [7.36, 8.325, 23.541], [2.105, 0.674, 21.524], [9.115, 5.929, 21.543], [9.108, 0.676, 21.524], [2.113, 8.645, 21.72], [3.747, 7.377, 19.262], [0.359, 3.07, 23.546], [5.61, 0.672, 21.523], [2.362, 2.385, 18.312], [3.861, 4.513, 22.017], [2.016, 0.674, 19.387], [0.305, 4.752, 19.911], [5.576, 6.127, 19.382], [3.863, 8.326, 23.54], [2.07, 6.272, 19.451], [7.092, 3.302, 18.044], [3.974, 0.236, 13.684], [7.37, 7.206, 19.714], [1.944, 4.959, 17.968], [5.612, 7.177, 23.12], [3.809, 4.815, 19.816], [5.63, 4.752, 17.934], [0.356, 2.001, 19.846], [7.358, 0.628, 23.48], [3.865, 5.881, 23.492], [5.696, 7.339, 17.705], [9.17, 9.565, 18.057], [7.263, 1.494, 16.863], [3.862, 9.761, 22.003], [7.306, 4.684, 19.858], [9.84, 1.589, 17.637], [7.362, 5.882, 23.497], [7.325, 7.093, 13.92], [9.112, 8.648, 21.729], [0.488, 9.959, 19.862], [9.262, 0.68, 19.404], [5.612, 3.397, 21.725], [0.369, 5.882, 23.5], [2.108, 1.923, 23.112], [0.36, 4.113, 16.158], [5.756, 0.722, 19.412], [7.293, 8.56, 18.202], [5.164, 2.334, 18.392], [0.363, 9.763, 22.005], [0.357, 0.628, 23.48], [9.114, 7.18, 23.125], [10.568, 8.049, 17.234], [7.361, 4.515, 22.022], [7.831, 8.892, 16.218], [3.859, 3.071, 23.541], [0.366, 8.326, 23.539], [9.099, 1.948, 14.923], [7.394, 0.122, 14.506], [8.832, 0.335, 16.166], [7.415, 3.969, 16.015], [8.714, 6.833, 17.548], [1.378, 1.628, 15.469], [2.164, 7.499, 17.038], [3.531, 4.499, 16.072], [1.703, 4.451, 13.695], [10.492, 6.656, 15.82], [1.978, 5.656, 15.687], [6.567, 8.767, 14.693], [6.939, 2.712, 12.97], [0.273, 2.949, 14.365], [5.604, 9.817, 18.018], [4.957, 1.493, 14.717], [0.466, 3.317, 18.306], [9.34, 4.839, 14.09], [9.041, 5.209, 16.075], [6.881, 2.145, 14.829], [9.045, 4.325, 18.032], [8.557, 6.091, 12.729], [2.408, 6.761, 14.026], [5.263, 9.221, 13.057]]}, "run_times": ["melt and quench of 2 cells with the learned potential PET-MAD, 64 runs (168 atoms): 4,384 to 7,392 s each on 4 vCPUs (AMD EPYC).", "r²SCAN relaxation, 128 runs (168 atoms): 112 to 1,447 s each on 16 vCPUs (AMD EPYC, Intel Xeon).", "HSE06 single point, 4 runs (168 atoms): 461 to 690 s each on 16 vCPUs (AMD EPYC, Intel Xeon)."]}